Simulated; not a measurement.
{"series": "Films of AgIn2 (space group I4/mcm) with diffuse faces", "what_changes": "the face and the current's direction", "about": "These values are gathered from the members' own records, and the series may have further members that aren't given here. A pair of members is compared in the methods that have both. The methods disagree on it if two put it in opposite orders, each by more than any stated margin, and it's otherwise too close to tell if one is within that margin. Signs are counted likewise. A percentage is null where the mean size is within the margin. Agreement between methods doesn't show that they're right.", "quantities": [{"quantity": "the resistivity at 10 nm and 295 K, in µΩ cm", "methods_and_checks": ["Plane-wave PAW DFT, on perfect crystals, each at its functional's own 0 K lattice. Each film or square line is a flawless single crystal at 295 K, with the bulk's bands, and with walls that are assumed to scatter every electron diffusely. Grain boundaries, liners, surface states and confinement are left out, so the narrowest widths only show that model's limit. It's solved in the relaxation-time approximation, in which each state takes the transport time of the nearest patch of the Fermi surface in the bulk's full Boltzmann solution for scattering by phonons. A mean is over 192 evenly spread orientations, as for long grains in series. This model passed its lab check on elemental metals' films. With diffuse faces the main method differed from 16 measured rises in resistivity of thin single-crystal films, of 6 elemental metals and nearly all from one laboratory, by 39% on average (12 too low), where our limit for passing is 50%, and gave about half of the one magnet's. It differed from 12 less certain values by a factor of 1.5 on average. An earlier study of this model missed a stricter limit on more films. Lines are unchecked. No compound has a firm check. The indices count a conventional cell whose a, b and c are 6.90, 6.90 and 5.64 Å."], "members": [{"member": "(001), with the current along [100]", "r²SCAN": 18.3, "PBEsol": 15.1, "RPBE": 20.9, "r²SCAN with spin–orbit coupling": 19.0}, {"member": "(001), with the current at right angles to [100]", "r²SCAN": 18.3, "PBEsol": 15.1, "RPBE": 20.9, "r²SCAN with spin–orbit coupling": 19.0}, {"member": "(100), with the current along [001]", "r²SCAN": 18.4, "PBEsol": 14.8, "RPBE": 23.6, "r²SCAN with spin–orbit coupling": 19.2}, {"member": "(100), with the current at right angles to [001]", "r²SCAN": 18.6, "PBEsol": 15.1, "RPBE": 21.1, "r²SCAN with spin–orbit coupling": 19.3}, {"member": "(110), with the current along [1-11]", "r²SCAN": 16.0, "PBEsol": 12.7, "RPBE": 19.8, "r²SCAN with spin–orbit coupling": 16.7}, {"member": "(110), with the current at right angles to [1-11]", "r²SCAN": 16.9, "PBEsol": 13.4, "RPBE": 21.7, "r²SCAN with spin–orbit coupling": 17.7}, {"member": "(101), with the current along [11-1]", "r²SCAN": 16.9, "PBEsol": 13.6, "RPBE": 20.4, "r²SCAN with spin–orbit coupling": 17.7}, {"member": "(101), with the current at right angles to [11-1]", "r²SCAN": 17.1, "PBEsol": 13.8, "RPBE": 20.3, "r²SCAN with spin–orbit coupling": 17.9}, {"member": "(111), with the current along [10-1]", "r²SCAN": 18.0, "PBEsol": 14.7, "RPBE": 21.7, "r²SCAN with spin–orbit coupling": 18.8}, {"member": "(111), with the current at right angles to [10-1]", "r²SCAN": 17.4, "PBEsol": 14.1, "RPBE": 20.6, "r²SCAN with spin–orbit coupling": 18.2}], "agreement": {"margin": 0.2, "all methods": {"on_each_member's_sign": {"agree": 10, "disagree": 0}, "on_each_pair's_order": {"agree": 26, "disagree": 11, "too_close_to_tell": 8}}, "PBEsol against r²SCAN": {"on_each_member's_sign": {"agree": 10, "disagree": 0}, "on_each_pair's_order": {"agree": 35, "disagree": 0, "too_close_to_tell": 10}, "mean_difference": -3.35, "mean_absolute_difference_as_percent_of_the_mean_size": 19.0, "mean_absolute_difference_in_changes_between_members_as_percent_of_their_mean_size": 14.9}, "RPBE against r²SCAN": {"on_each_member's_sign": {"agree": 10, "disagree": 0}, "on_each_pair's_order": {"agree": 27, "disagree": 7, "too_close_to_tell": 11}, "mean_difference": 3.51, "mean_absolute_difference_as_percent_of_the_mean_size": 20.0, "mean_absolute_difference_in_changes_between_members_as_percent_of_their_mean_size": 105.3}, "r²SCAN with spin–orbit coupling against r²SCAN": {"on_each_member's_sign": {"agree": 10, "disagree": 0}, "on_each_pair's_order": {"agree": 36, "disagree": 0, "too_close_to_tell": 9}, "mean_difference": 0.76, "mean_absolute_difference_as_percent_of_the_mean_size": 4.3, "mean_absolute_difference_in_changes_between_members_as_percent_of_their_mean_size": 5.3}}}]}